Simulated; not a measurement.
{"formula": "C6H24B2CrN2", "space_group": "C2/c", "property": "orbital make-up of the electronic states", "method": {"name": "r²SCAN+rVV10, with Löwdin's projections of the states", "program": "our DFT code", "known_error": "In our tests on 61 crystals, our DFT code and VASP agreed within 0.05 eV on a centre and 1 point on a share nine times in ten, but another choice of orbitals often changes a share by 10 to 60% of itself, and typically moves a centre by 0.1 eV, or by 0.3 for an early metal's d and 0.7 for a metal's p."}, "notes": ["Our DFT code projects the states on free atoms' orbitals, made orthogonal by Löwdin's method, and our own script averages over energy, so counts and shares are approximate.", "A shell's centre is the mean energy of the middle 80% of its filled states, over all its element's atoms, and its marks are the means around their 10% and 90% points. Its count includes its share of the bonds, so a formally empty shell has one too.", "What a shell has below the lowest energy that is counted, as in the 2s bands of N, O and F, is left out, so its count can be short.", "Energies are from the valence-band top, and states are counted down to −12 eV. A shell may have gaps between its marks, so its centre is a mean and needn't be a level. Weight in a distant band can pull a mark far out, and the centre too.", "The shares of the highest filled and the lowest empty state are means over any states that are degenerate with them. Those within 0.3 eV can differ, since a flatter band nearby can outweigh that state.", "The rest of the states lies in shells that aren't named, such as most elements' outer s, or in no orbital, as between the atoms. Most metals' empty p shells aren't projected on, so their neighbours' counts and shares take in part of that weight.", "The remaining notes are on the crystal's structure and ground state.", "Without a U, the gap in r²SCAN+rVV10 of a compound with moments on an open d shell can be several times too narrow.", "r²SCAN+rVV10 can choose the wrong magnetic order, or give one to a crystal that really has none."], "values": {"filled_shells": {"N 2p": {"electrons_per_atom": 3.1, "centre_eV": -5.8, "lower_mark_eV": -8.8, "upper_mark_eV": -2.7}, "H 1s": {"electrons_per_atom": 0.8, "centre_eV": -5.52, "lower_mark_eV": -9.5, "upper_mark_eV": -2.8}, "Cr 3d": {"electrons_per_atom": 4.6, "centre_eV": -1.26, "lower_mark_eV": -4.3, "upper_mark_eV": -0.1}, "B 2p": {"electrons_per_atom": 2.8, "centre_eV": -3.27, "lower_mark_eV": -4.6, "upper_mark_eV": -2.2}, "C 2p": {"electrons_per_atom": 3.0, "centre_eV": -6.36, "lower_mark_eV": -9.2, "upper_mark_eV": -4.3}}, "shares_within_0.3_eV_of_the_valence_band_top_percent": {"Cr 3d": 75, "B 2p": 13, "H 1s": 7, "N 2p": 1, "C 2p": 1, "the rest": 3}, "shares_within_0.3_eV_of_the_conduction_band_bottom_percent": {"Cr 3d": 63, "H 1s": 13, "N 2p": 11, "B 2p": 4, "C 2p": 1, "the rest": 8}, "shares_of_the_highest_filled_state_percent": {"Cr 3d": 74, "B 2p": 13, "H 1s": 8, "N 2p": 2, "C 2p": 1, "the rest": 3}, "shares_of_the_lowest_empty_state_percent": {"Cr 3d": 64, "H 1s": 13, "N 2p": 11, "B 2p": 4, "C 2p": 1, "the rest": 8}}, "structure": {"cell": {"a": 8.369, "b": 15.641, "c": 9.366, "beta": 115.78}, "sites": [["N", "8f", 0.1865, 0.1259, 0.2867], ["H", "8f", 0.0578, 0.3302, 0.5538], ["H", "8f", 0.0763, 0.4422, 0.5897], ["H", "8f", 0.1085, 0.2009, 0.43], ["H", "8f", 0.1024, 0.0393, 0.6179], ["H", "8f", 0.1035, 0.1443, 0.039], ["H", "8f", 0.1491, 0.1547, 0.7185], ["H", "8f", 0.1625, 0.2612, 0.2968], ["H", "8f", 0.148, 0.4297, 0.2365], ["H", "8f", 0.1663, 0.6038, 0.9673], ["H", "8f", 0.1838, 0.946, 0.3565], ["H", "8f", 0.1915, 0.3059, 0.8346], ["H", "8f", 0.2052, 0.4191, 0.8635], ["Cr", "4e", 0, 0.0251, 0.25], ["B", "8f", 0.1985, 0.081, 0.7372], ["C", "8f", 0.0963, 0.2031, 0.3091], ["C", "8f", 0.143, 0.3864, 0.5718], ["C", "8f", 0.2251, 0.1373, 0.1479]], "relaxed_in": "r²SCAN+rVV10", "starting_structure": "a measured one from the Crystallography Open Database"}, "ground_state": {"method": "r²SCAN+rVV10", "program": "our DFT code", "energy_above_hull_meV_per_atom": 243, "magnetic_order": "antiferromagnetic"}, "notes_on_the_results": {"notes": ["The remaining notes are on the crystal's structure and ground state.", "Its volume ends 6% smaller than in the measured structure from which it began. The calculation leaves out thermal and zero-point expansion."]}, "run_times": {"this_property": ["Our DFT code, r²SCAN+rVV10 single point with density of states (70 atoms, 48 k-points, 448-point k-mesh for the density of states, spin-polarised): 6.1 min on 16 vCPUs (AMD EPYC)."]}}